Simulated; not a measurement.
{"formula": "Y2HfCu4Ge4", "space_group": "Immm", "property": "optical response and colour of a metal", "method": {"name": "r²SCAN", "program": "dft", "known_error": "In our tests on 21 metals, its reflectance near 633 nm missed the measured one by 4 percentage points in the median, but by 19 to 28 in copper, TiN and AuAl₂, and in an earlier test by 38 in VN."}, "notes": ["The spectrum is that of independent particles, without local fields or spin–orbit coupling. The free electrons' damping isn't calculated, but taken as 0.1 eV. The transitions between bands are smeared by 0.1 eV, and their lifetimes, which would smooth peaks and dips, are left out.", "A reflectance is a flat surface's at normal incidence, and the colour is that of its mirror reflection in daylight. They and ε are means over polarisations. The film is free-standing and has that mean ε, and the sunlight is AM1.5G. The sphere is far smaller than the wavelength, and a value for a range is a mean over photon energy.", "r²SCAN puts the filled d bands of Cu too high, so any transitions from them begin too low, in a true metal by some tenths of an eV.", "The lowest plasmon is taken as the first energy at which ε₁ rises through zero with an ε₂ under 2, or under 5 if that zero is sharp. The strongest peak of energy loss can lie far higher. Over 8 eV ε₁ often grazes zero, so the plasmon can be many eV wide, and another zero could have counted. Its energy hasn't been tested against measurement."], "values": {"unscreened_plasma_energy_of_free_electrons_eV": 3.42, "least_unscreened_plasma_energy_over_polarisations_eV": 2.6, "polarisation_of_plasmon_and_onset": "along a", "lowest_plasmon_eV": 16.08, "interband_onset_eV": null, "reflectance_percent": {"450 nm": 48, "550 nm": 48, "633 nm": 47, "650 nm": 47}, "permittivity_at_633_nm": {"ε1": 8.1, "ε2": 17}, "interband_ε2": {"0.5 eV": 26, "0.75 eV": 29, "1 eV": 26, "1.25 eV": 26, "1.5 eV": 20, "2 eV": 18, "3 eV": 17, "5 eV": 9.3}, "colour_CIELAB": {"L*": 75, "a*": -1, "b*": -1, "C*": 1}, "sunlight_absorbed_by_an_opaque_piece_percent": 48, "daylight_through_a_10_nm_film_percent": 24, "width_of_hyperbolic_range_eV": 0.0, "absorption_of_a_small_sphere_in_water_um2_per_um3": {"400 to 700 nm": 12, "700 to 1350 nm": 5.6}, "mean_interband_ε2_from_800_to_2500_nm": 26}, "structure": {"cell": {"a": 4.159, "b": 6.495, "c": 13.62}, "sites": [["Y", "4i", 0, 0, 0.3707], ["Hf", "2b", 0, 0.5, 0.5], ["Cu", "8l", 0, 0.1896, 0.17], ["Ge", "4g", 0, 0.2947, 0], ["Ge", "4j", 0.5, 0, 0.2122]], "relaxed_in": "r²SCAN", "starting_structure": "a calculated one, made by putting other elements into a structure from the Materials Project or the Crystallography Open Database and relaxing it with the learned potential PET-OMat"}, "ground_state": {"method": "r²SCAN", "program": "dft", "energy_above_hull_meV_per_atom": 34, "magnetic_order": "none"}, "notes_on_the_results": {"notes": ["The free electrons' plasma energy is 3.42 eV (3.9 along a, 3.6 along b and 2.6 along c). The plasmon is given for light polarised along a, where the crystal conducts best. That polarisation's ε₁ first rises through zero at 0.88 eV, but with an ε₂ of 25 that is too damped to count as a plasmon. The lowest zero that is sharp, or has little loss, is the plasmon at 16.08 eV.", "For light polarised along a, the ε₂ of the transitions between bands is already over 1 at 0.3 eV, the lowest energy that is looked at, so no onset is given. A clear window, in which it stays under 1 just above the plasmon, is looked for only where the plasmon lies under 5 eV.", "The absorption of a small sphere of it in water has no strong, clear peak between 0.5 and 5 eV, but rises to 57 μm² per μm³ by 5 eV. The sphere's plasmon needs ε₁ near −3.5 and a small ε₂.", "From 3.13 eV to 3.91 eV, ε₁ is negative for one polarisation and positive for another, and that is the widest of several such stretches. But to count as hyperbolic it has to be larger in size than ε₂ in both, and no such range is 0.05 eV wide. Within that stretch it comes nearest at 3.40 eV, where ε is 2.5 + 14i along a, −3.3 + 17i along b and 1.3 + 14i along c."]}, "run_times": {"this_property": ["r²SCAN single point with independent-particle optics (11 atoms, 432 k-points, 161 bands, k·p interpolation between the k-points): 2.5 min on 4 vCPUs (AMD EPYC)."]}}